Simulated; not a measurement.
{"material": "amorphous Sn₆₂Zn₃₈ oxide", "family": "amorphous oxide semiconductors", "design": {"base": "Zn", "second": "Sn", "second_percent": 62, "third": null, "third_percent": 0, "fourth": null, "fourth_percent": 0}, "nominal_atomic_percent": {"O": 61.83, "Sn": 23.66, "Zn": 14.5}, "method": "One cell of this glass, which learned potentials quenched from the melt and DFT then relaxed. One cell's values scatter about the glass's. Springs kept the hot anions from pairing. So fast a quench leaves more disorder than a real glass has, and the composition may really crystallise or unmix. VASP then calculated the cells in r²SCAN+rVV10 at one k-point, without spin. A cell counts as relaxed if no force is over 0.15 eV/Å. A learned potential proposes how the ions follow a strain or a field, and directions in which it slides are pinned. That can leave one cell's modulus a fifth too high. The moduli are Voigt's averages, an upper bound. Neighbours are counted within 1.32 times the cation's usual distance to its three nearest anions, and their means are over the cations. The mean bond length averages each kind of bond's median. The formation energy is from the elements' crystals and molecules, whose runs had their own cutoff and k-meshes, with no correction. The electrons' responses are plain r²SCAN's. The spectrum is of independent electrons on a finer mesh, with the empty bands raised by HSE06's shift. Tauc's line is fitted where α is 30,000 to 200,000 per cm, and no gap is given where it ends well below the cells' lowest transitions. The index is at 633 nm, from ε∞ in a finite field, with that spectrum's dispersion.", "check_against_measurements": {"summary": "Against measurements on dense films and bulk glasses of oxides and oxynitrides, this method's mean error, and its root-mean-square error in a change, were: density 1% low and 5% (45 cases); Young's modulus 18% low and 21% (29 cases); index 1% high and 3% (34 cases); dielectric constant κ 3% low and 37% (76 cases); Tauc gap 13% low and 23% (31 cases, and 1 with no value). Over amorphous materials of all sorts, they were 1% high and 2% for 50 bond lengths, and 1% high and 13% for 53 coordination numbers. No formation energy or thermal conductivity was compared.", "properties": {"density": {"bar": "met", "least_change_taken_as_resolved": "12%"}, "Young's modulus": {"bar": "missed, with an error in a change of 21% (23% among films), against a bar of 11% and 64% for predicting no change", "least_change_taken_as_resolved": "26%"}, "refractive index": {"bar": "missed, with an error in a change of 4.1% among films, against a bar of 3.5% and 19% for predicting no change", "least_change_taken_as_resolved": "7%"}, "dielectric constant κ": {"bar": "missed, with an error in a change of 37% (45% among films), against a bar of 15% and 90% for predicting no change", "least_change_taken_as_resolved": "57%"}, "mean bond length": {"bar": "missed, with an error in a change of 2.7% among films, against a bar of 2% and 22% for predicting no change", "least_change_taken_as_resolved": "4%"}, "mean coordination number": {"bar": "missed, with an error in a change of 13% (15% among films), against a bar of 10% and 69% for predicting no change", "least_change_taken_as_resolved": "17%"}}}, "atoms_in_the_cell": {"O": 63, "Sn": 24, "Zn": 15}, "density_g_per_cm3": 6.417, "youngs_modulus_gpa": 114.313, "mean_coordination": 5.564, "mean_bond_length_angstrom": 2.061, "formation_energy_ev_per_atom": -1.699, "bulk_modulus_gpa": 108.839, "shear_modulus_gpa": 43.139, "failures": [], "structure_from_the_learned_potential": {"cubic_cell_side_angstrom": 10.795, "positions_angstrom": {"O": [[8.618, 2.486, 8.457], [7.334, 10.508, 4.292], [7.221, 7.851, 5.744], [10.509, 1.517, 10.781], [9.231, 6.093, 1.235], [10.453, 4.181, 9.965], [5.652, 6.338, 0.21], [5.322, 1.883, 4.388], [2.833, 1.076, 3.958], [3.736, 7.931, 10.607], [5.947, 2.568, 7.413], [3.728, 10.186, 8.763], [6.582, 7.036, 2.479], [0.986, 9.075, 8.292], [3.044, 6.756, 7.963], [5.472, 10.259, 6.217], [8.275, 5.382, 6.971], [7.372, 1.561, 0.321], [8.842, 2.028, 3.102], [4.728, 1.988, 9.638], [10.194, 10.21, 5.085], [3.599, 7.121, 2.219], [7.913, 2.63, 5.544], [2.129, 4.343, 0.946], [8.917, 10.589, 1.465], [7.331, 8.454, 0.644], [9.184, 8.606, 3.442], [10.405, 3.746, 7.267], [4.012, 4.12, 6.277], [8.46, 6.445, 9.426], [0.245, 0.631, 2.729], [10.521, 7.325, 5.426], [4.87, 7.095, 4.787], [2.076, 9.767, 6.05], [2.334, 6.873, 5.343], [9.501, 9.731, 9.961], [1.989, 3.708, 8.618], [6.963, 0.09, 8.951], [1.852, 3.74, 4.045], [8.956, 8.468, 7.581], [10.288, 3.601, 1.799], [0.227, 6.392, 7.786], [1.717, 8.999, 3.379], [1.011, 6.684, 10.397], [3.831, 1.606, 1.307], [0.047, 8.561, 1.218], [5.704, 5.866, 7.583], [3.049, 1.687, 6.815], [7.39, 4.106, 9.975], [8.38, 0.4, 6.667], [4.837, 9.424, 3.069], [2.105, 1.185, 9.527], [5.962, 8.11, 8.763], [5.371, 10.12, 0.467], [4.251, 4.537, 9.531], [2.104, 9.967, 0.583], [0.135, 1.015, 7.845], [4.215, 4.318, 3.358], [9.827, 4.355, 4.408], [7.026, 4.38, 2.181], [1.06, 6.379, 2.361], [0.264, 1.735, 5.152], [6.734, 4.871, 4.812]], "Sn": [[2.084, 0.037, 7.778], [3.691, 0.307, 10.579], [1.417, 7.778, 6.819], [7.43, 5.624, 0.563], [5.567, 5.724, 3.482], [0.175, 2.855, 3.504], [2.03, 7.885, 1.004], [7.44, 10.315, 0.045], [6.765, 2.175, 9.297], [8.997, 8.641, 5.521], [8.012, 3.746, 3.816], [0.273, 5.205, 0.864], [0.084, 10.469, 0.641], [9.078, 10.773, 3.414], [3.515, 2.791, 4.811], [1.32, 10.684, 4.397], [6.584, 1.024, 5.737], [3.855, 3.086, 8.072], [8.973, 4.546, 8.663], [0.564, 2.473, 9.231], [7.35, 7.123, 7.691], [5.286, 8.194, 1.335], [4.612, 6.573, 9.269], [9.612, 2.014, 6.58]], "Zn": [[5.459, 9.821, 8.06], [5.876, 8.946, 4.73], [8.994, 10.384, 8.261], [3.312, 8.055, 3.987], [1.661, 5.57, 8.853], [0.273, 7.665, 3.566], [9.007, 2.263, 1.044], [10.27, 7.851, 9.176], [3.684, 3.371, 0.379], [4.461, 0.559, 2.89], [8.94, 8.001, 1.625], [6.447, 4.306, 6.613], [2.573, 5.118, 2.728], [3.95, 6.107, 6.239], [10.209, 5.411, 6.081]]}}, "structure_relaxed_by_dft": {"cubic_cell_side_angstrom": 10.777, "positions_angstrom": {"O": [[8.617, 2.465, 8.438], [7.294, 10.522, 4.261], [7.21, 7.854, 5.747], [10.487, 1.521, 10.761], [9.211, 6.075, 1.246], [10.435, 4.18, 9.945], [5.64, 6.309, 0.217], [5.321, 1.898, 4.372], [2.839, 1.076, 3.944], [3.722, 7.911, 10.598], [5.944, 2.546, 7.386], [3.72, 10.156, 8.746], [6.579, 7.034, 2.483], [0.982, 9.061, 8.28], [3.035, 6.754, 7.955], [5.445, 10.248, 6.197], [8.26, 5.381, 6.952], [7.348, 1.561, 0.323], [8.837, 2.028, 3.109], [4.726, 1.966, 9.61], [10.19, 10.209, 5.08], [3.603, 7.092, 2.227], [7.903, 2.632, 5.532], [2.117, 4.337, 0.95], [8.885, 10.579, 1.468], [7.317, 8.431, 0.633], [9.156, 8.603, 3.455], [10.388, 3.733, 7.241], [4.02, 4.111, 6.273], [8.444, 6.423, 9.423], [0.25, 0.621, 2.707], [10.504, 7.335, 5.433], [4.866, 7.088, 4.804], [2.076, 9.74, 6.027], [2.314, 6.842, 5.329], [9.491, 9.721, 9.957], [1.982, 3.695, 8.588], [6.962, 0.085, 8.929], [1.852, 3.739, 4.048], [8.944, 8.452, 7.593], [10.274, 3.592, 1.783], [0.224, 6.364, 7.781], [1.728, 8.979, 3.357], [1.004, 6.685, 10.384], [3.831, 1.612, 1.309], [0.043, 8.555, 1.236], [5.695, 5.852, 7.584], [3.045, 1.676, 6.8], [7.366, 4.095, 9.925], [8.365, 0.371, 6.631], [4.829, 9.405, 3.053], [2.1, 1.184, 9.513], [5.957, 8.101, 8.767], [5.364, 10.105, 0.463], [4.233, 4.528, 9.524], [2.106, 9.955, 0.583], [0.134, 0.996, 7.825], [4.211, 4.305, 3.349], [9.811, 4.363, 4.382], [7.018, 4.355, 2.157], [1.052, 6.373, 2.362], [0.27, 1.736, 5.135], [6.736, 4.889, 4.798]], "Sn": [[2.081, 0.026, 7.762], [3.686, 0.31, 10.561], [1.411, 7.754, 6.815], [7.424, 5.597, 0.545], [5.547, 5.728, 3.477], [0.179, 2.859, 3.489], [2.022, 7.882, 1.02], [7.429, 10.295, 0.041], [6.761, 2.168, 9.275], [8.986, 8.653, 5.539], [7.995, 3.744, 3.806], [0.268, 5.201, 0.862], [0.084, 10.461, 0.651], [9.055, 10.762, 3.412], [3.512, 2.787, 4.803], [1.328, 10.666, 4.373], [6.564, 1.032, 5.733], [3.849, 3.073, 8.064], [8.969, 4.538, 8.63], [0.557, 2.465, 9.208], [7.337, 7.115, 7.686], [5.282, 8.179, 1.328], [4.6, 6.56, 9.26], [9.6, 1.994, 6.556]], "Zn": [[5.453, 9.807, 8.039], [5.873, 8.938, 4.713], [8.994, 10.372, 8.251], [3.308, 8.035, 3.998], [1.662, 5.554, 8.852], [0.268, 7.655, 3.569], [8.98, 2.264, 1.043], [10.247, 7.83, 9.185], [3.675, 3.368, 0.391], [4.476, 0.565, 2.883], [8.916, 7.98, 1.639], [6.424, 4.3, 6.592], [2.567, 5.125, 2.739], [3.934, 6.092, 6.237], [10.194, 5.406, 6.055]]}}, "run_times": ["melt and quench on the learned potential PET-MAD-S 1.6, 5 runs (100 to 102 atoms): 2,978 to 4,493 s each on 16 vCPUs (AMD EPYC, Intel Xeon).", "r²SCAN+rVV10 relaxation in VASP, 6 runs (100 to 102 atoms): 742 to 2,107 s each on 16 vCPUs (AMD EPYC, Intel Xeon).", "r²SCAN response to a field in VASP, 4 runs (100 to 102 atoms): 1,697 to 2,863 s each on 16 vCPUs (AMD EPYC, Intel Xeon).", "r²SCAN+rVV10 force constants in VASP, 4 runs (100 to 102 atoms): 1,264 to 2,058 s each on 16 vCPUs (AMD EPYC).", "r²SCAN+rVV10 elastic constants in VASP, 6 runs (100 to 102 atoms): 2,138 to 6,429 s each on 16 vCPUs (AMD EPYC, Intel Xeon).", "HSE06 levels in VASP, 4 runs (100 to 102 atoms): 257 to 488 s each on 16 vCPUs (AMD EPYC, Intel Xeon).", "r²SCAN optical spectrum in VASP, 4 runs (100 to 102 atoms): 1,236 to 1,527 s each on 16 vCPUs (AMD EPYC, Intel Xeon).", "melt and quench on the learned potential PET-MAD-S 1.6 (with VASP's single points, to correct its pressure) (100 atoms): 3,223 s on 16 vCPUs (AMD EPYC)."]}